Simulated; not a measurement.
{"formula": "Sr2Sn3O8", "space_group": "P6_3mc", "property": "dielectric response", "method": {"name": "r²SCAN perturbation theory, at 0 K", "program": "dft", "known_error": "In our tests against measurements, in r²SCAN, electronic permittivities of main-group and closed-shell compounds were typically 4% too high (65 crystals), and static ones under 20 were 4% off (85, mostly measured at room temperature)."}, "notes": ["The indices and the reflectance, at normal incidence, hold well below the gap and above the vibrations, and the polarisability is by Clausius and Mossotti's relation. A single permittivity is a mean over directions, and the single index and the reflectance follow from the mean electronic permittivity. The principal indices are listed lowest first, and the birefringence is their spread.", "Tensors have x along a and y in the plane of a and b, and a Born tensor is that of the atom at its site's listed position, with a row for each direction of the field. An element's sites are numbered in the structure's order.", "The listed frequencies are harmonic, at Γ and transverse, with each degenerate set given once. Stability away from Γ wasn't calculated.", "The static permittivity is for a cell that keeps its shape, so it leaves out any part from a piezoelectric strain.", "The values leave out spin–orbit coupling.", "The remaining notes are on the crystal's structure and ground state.", "The gap in r²SCAN is typically 20 to 30% too narrow, by our tests."], "caution": "The crystal's structure or ground state is in some doubt; see the notes after the results.", "values": {"static_permittivity": 8.78, "electronic_permittivity": 3.4, "ionic_permittivity": 5.38, "refractive_index": 1.84, "principal_refractive_indices": [1.733, 1.897, 1.897], "birefringence": 0.164, "reflectance_below_the_gap": 0.088, "electronic_polarisability_Å3_per_formula_unit": 21.4, "static_permittivity_tensor": [[9.5, 0, 0], [0, 9.5, 0], [0, 0, 7.34]], "electronic_permittivity_tensor": [[3.6, 0, 0], [0, 3.6, 0], [0, 0, 3.0]], "born_charges_e": [{"site": "Sr1", "mean": 2.48, "tensor": [[2.4, 0, 0], [0, 2.4, 0], [0, 0, 2.65]]}, {"site": "Sr2", "mean": 2.54, "tensor": [[2.18, 0, 0], [0, 2.18, 0], [0, 0, 3.26]]}, {"site": "Sn", "mean": 3.68, "tensor": [[4.57, -0.44, -0.36], [-0.44, 4.07, 0.21], [-0.34, 0.2, 2.41]]}, {"site": "O1", "mean": -1.96, "tensor": [[-2.28, 0, 0], [0, -2.28, 0], [0, 0, -1.31]]}, {"site": "O2", "mean": -2.19, "tensor": [[-2.28, 0, 0], [0, -2.28, 0], [0, 0, -2.01]]}, {"site": "O3", "mean": -1.93, "tensor": [[-2.01, -0.22, -0.46], [-0.22, -2.26, 0.27], [-0.41, 0.23, -1.53]]}, {"site": "O4", "mean": -2.04, "tensor": [[-2.12, -0.12, 0.24], [-0.12, -2.26, -0.14], [0.23, -0.13, -1.75]]}], "infrared_active_frequencies_cm-1": [120, 127, 133, 155, 173, 220, 247, 289, 303, 342, 352, 383, 415, 451, 477, 483, 512, 538, 584, 600, 632], "permittivity_that_each_adds": [0.22, 0.01, 0.17, 0.05, 0.75, 0.47, 0.19, 0.02, 0.13, 0.99, 0.03, 1.45, 0.11, 0.04, 0.24, 0.04, 0.16, 0.22, 0.0, 0.08, 0.01], "other_optical_frequencies_cm-1": [47, 103, 105, 113, 114, 133, 139, 144, 186, 217, 251, 283, 312, 339, 347, 347, 350, 383, 415, 479, 480, 481, 485, 515, 521, 538, 583, 631, 650], "highest_polar_longitudinal_frequency_cm-1": 654}, "structure": {"cell": {"a": 6.429, "c": 11.265}, "sites": [["Sr", "2b", "1/3", "2/3", 0], ["Sr", "2b", "1/3", "2/3", 0.3971], ["Sn", "6c", 0.1644, 0.8356, 0.6816], ["O", "2a", 0, 0, 0.083], ["O", "2b", "1/3", "2/3", 0.7815], ["O", "6c", 0.1568, 0.8432, 0.2706], ["O", "6c", 0.4758, 0.5242, 0.5818]], "relaxed_in": "r²SCAN", "starting_structure": "a calculated one from the Alexandria database"}, "ground_state": {"method": "r²SCAN", "program": "dft", "energy_above_hull_meV_per_atom": 126, "magnetic_order": "none"}, "notes_on_the_results": {"notes": ["Of the 5.38 that the ions add to the mean permittivity, 1.45 comes from the vibration at 383 cm⁻¹ (kinetic energy 83% O and 17% Sn), 0.99 from that at 342 cm⁻¹ (92% O) and 0.75 from that at 173 cm⁻¹ (77% Sr, 12% O and 11% Sn). The lowest vibration that adds 0.1 or more is at 120 cm⁻¹ (51% Sr, 38% Sn and 11% O), and adds 0.22. The polar vibrations' mean frequency, weighted by what each adds and taken over inverse squares, is 246 cm⁻¹.", "The lowest optical vibration's kinetic energy is 67% Sn, 20% O and 13% Sr, and the highest one's 91% O.", "The remaining notes are on the crystal's structure and ground state.", "Another structure of this formula, one built by analogy in space group C2/m, lies 106 meV per atom below the crystal."]}, "run_times": {"this_property": ["r²SCAN DFPT Γ-point phonons, permittivity and Born charges with their ground state (26 atoms, 75 k-points, further k-points of its own for the field's response): 2.0 min on 16 vCPUs (AMD EPYC)."]}}